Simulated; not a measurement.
{"formula": "Sr3Mg2", "space_group": "R-3c", "property": "plasma frequency and Fermi velocity", "method": {"name": "r²SCAN", "program": "The DFT code and BoltzTraP2 26.3.1", "known_error": "In our tests on 28 metals, its plasma frequencies missed the measured ones by 13% in the median and were mostly too high, most of all in the magnets Fe and FeSn, at 1.7 and 2.6 times the measured."}, "notes": ["BoltzTraP2 interpolated the bands from 10950 irreducible k-points. The sums over the Fermi surface are at 300 K, without spin–orbit coupling, averaged over magnetic domains. The plasma frequency is Drude's, unscreened. All electrons are taken to have one mean free path λ, which isn't calculated. Correlations that make electrons heavier are left out.", "These are the figures of the magnetic order that is given, and can change much with that order."], "caution": "The crystal's structure or ground state is in some doubt; see the notes after the results.", "values": {"plasma_frequency_eV": 2.72, "rms_fermi_velocity_1e5_m_per_s": 3.83, "resistivity_times_mean_free_path_1e-16_ohm_m2": 29.5, "lowest_plasma_frequency_eV": 2.22, "highest_plasma_frequency_eV": 3.52, "resistivity_times_mean_free_path_along_best_axis_1e-16_ohm_m2": 20.0, "resistivity_times_mean_free_path_along_worst_axis_1e-16_ohm_m2": 38.6}, "structure": {"cell": {"a": 10.632, "c": 12.657}, "sites": [["Sr", "18e", 0.3254, 0, 0.25], ["Mg", "12c", 0, 0, 0.1242]], "relaxed_in": "r²SCAN", "starting_structure": "a calculated one from the Open Quantum Materials Database"}, "ground_state": {"method": "r²SCAN", "program": "dft", "energy_above_hull_meV_per_atom": null, "magnetic_order": "antiferromagnetic"}, "notes_on_the_results": {"notes": ["The plasma frequency is 2.22 eV in the ab plane and 3.52 along c, with a root mean square of 2.72. On their own k-mesh, these sums have 0.80 states per eV and atom at the Fermi level.", "The resistivity times λ is 38.6 × 10⁻¹⁶ Ω m² in the ab plane and 20.0 along c, with a harmonic mean of 29.5.", "The remaining notes are on the crystal's structure and ground state.", "Each spin is spread over several atoms or lies between them. The spin density's absolute value adds up to 1.62 μB per formula unit, and the moments within atomic spheres, without their signs, to 0.10. The state that counts as parallel spins has a net moment of 0.45 μB per formula unit. DFT often gives a metal weak moments that the real one lacks, so this one's may not be real.", "In its magnetic order, a distortion strains the crystal by up to 1.0% and shifts atoms by up to 0.06 Å, which is averaged out in the structure that is given."]}, "run_times": {"this_property": ["r²SCAN single point with band energies, 33 runs (20 atoms, 128 k-points, spin-polarised): from 2.0 min (bands at 84 k-points) to 27 min (bands at 730 k-points) on 16 vCPUs (Intel Xeon), summing to 3.4 h.", "BoltzTraP2, band interpolation and Boltzmann transport, 5 runs (20 atoms): from 3 s (24 bands, 33 irreducible k-points) to 12 s (26 bands, 1,417 irreducible k-points) on 4 vCPUs, summing to 29 s.", "BoltzTraP2, band interpolation and Boltzmann transport, 2 runs (20 atoms, 26 bands): 57 s (3,996 irreducible k-points) and 6.2 min (10,950 irreducible k-points) on 32 vCPUs (AMD EPYC).", "Together these used 59 vCPU-hours."]}}